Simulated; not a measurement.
{"material": "monolayer WSSe (Se side down) on Au(111)", "family": "contacts to monolayer semiconductors", "design": {"channel": "Se-down-WSSe", "contact": "Au", "face": null}, "system": "monolayer WSSe (Se side down) on Au(111)", "channel": "WSSe (Se side down)", "contact": "Au", "contact_structure": "fcc", "contact_face": "(111)", "method": "One unstrained sheet on a slab of the contact, relaxed in r²SCAN+rVV10 by our DFT code, with 0.1 eV of Gaussian smearing, from a structure that the learned potential PET-MAD had chosen and relaxed. The free sheet's HSE06 band edges, with spin–orbit shifts from r²SCAN in VASP, are placed by the electrostatic potential at the sheet's innermost atoms. The values are the cells' weighted mean.", "check_against_measurements": {"summary": "Against published spectra of 18 monolayers on clean conductors (such as those of Bruix et al.), hole barriers were 0.20 eV off (root mean square, and 0.64 at worst), and the change from one channel to another 0.13 eV off, while three monolayer transistors' electron barriers (Xing et al. and Liu et al.) were 0.16 to 0.63 eV under the calculated ones. The change from one contact to another is much less sure: in those spectra it was 0.23 eV off, no better than predicting no change (0.20), and in devices, mostly of thicker flakes that were calculated as one sheet, it was 0.34 eV off against 0.42, a gain that rests on one laboratory's series, with only 5 of 14 large calculated changes measured at half their size or more. One more measured contact gave no result, as its relaxation didn't settle. A later comparison, with one spectrum each of MoSSe, WSSe, PtTe₂, phosphorene, arsenene and PbI₂ (such as that of Sakano et al.), was worse: their hole barriers were 0.38 eV off (0.73 for phosphorene), and a change of channel 0.41 eV, against 0.73 for predicting none. Beyond those, only the dichalcogenides of Mo and W, PtSe₂, InSe and GaSe were compared. The other properties, the metallic compounds and most of the other contacts weren't.", "properties": {"electron barrier": {"bar": "missed, with an error of 0.23 eV in a change of contact in spectra, against 0.20 for predicting no change, though it met the bar in devices and, over all the spectra, for a change of channel", "least_change_taken_as_resolved": "0.45 eV"}, "hole barrier": {"bar": "missed, with an error of 0.23 eV in a change of contact in spectra, against 0.20 for predicting no change, though it met the bar in devices and, over all the spectra, for a change of channel", "least_change_taken_as_resolved": "0.45 eV"}}, "failed": {"a barrier's change between two contacts, against spectra": "an error in a change of 0.23 eV, against a bar of 0.40 and 0.20 for predicting no change, though it beat that against devices"}}, "limits": "This is an ideal, clean and static contact to an undoped sheet, unlike a metal that is evaporated straight onto one. The free sheet's edges are moved rigidly, which leaves out the contact's screening of the gap and the mixing of their states. Barriers read from transistors can be far lower. Only pure Fe, Co and Ni have spin, and no charge density wave is looked for, though a contact's free top layer can relax into one. The sheet can shift one thin slab's work function by up to about 0.3 eV.", "notes": ["its edges are moved with the potential at its middle, so once carriers enter a band that lies on one side, the barriers can be off by about 0.3 eV"], "definitions": "The electron barrier is the sheet's conduction edge less the Fermi level, and the hole barrier the Fermi level less its valence edge. The spacing is between the two facing planes of atoms. The work of separation parts the two without letting either relax.", "free_sheet": {"structure": "Janus 2H", "lattice_A": [3.233, 3.233], "ionisation_energy_eV": 5.216, "electron_affinity_eV": 3.286}, "values": {"electron_barrier_eV": 1.101, "hole_barrier_eV": 0.829, "work_function_of_slab_underside_eV": 5.249, "vacuum_level_change_on_adding_sheet_eV": -0.131, "rigid_work_of_separation_J_per_m2": 0.603, "spacing_between_outer_planes_A": 2.969}, "cells": [{"contact_thickness": "4 planes", "contact_strains": [0.0052, 0.0052], "area_A2": 117.67, "weight": 0.5, "values": {"electron_barrier_eV": 1.097, "hole_barrier_eV": 0.833, "work_function_of_slab_underside_eV": 5.27, "vacuum_level_change_on_adding_sheet_eV": -0.159, "rigid_work_of_separation_J_per_m2": 0.573, "spacing_between_outer_planes_A": 2.991}, "largest_force_eV_per_A": 0.004, "structure_from_learned_potential": {"cell_A": [[-3.233, 11.199, 0.0], [-8.082, -8.4, 0.0], [0.0, 0.0, 27.593]], "symbols": ["W", "S", "Se", "W", "S", "Se", "W", "S", "Se", "W", "S", "Se", "W", "S", "Se", "W", "S", "Se", "W", "S", "Se", "W", "S", "Se", "W", "S", "Se", "W", "S", "Se", "W", "S", "Se", "W", "S", "Se", "W", "S", "Se", "Au", "Au", "Au", "Au", "Au", "Au", "Au", "Au", "Au", "Au", "Au", "Au", "Au", "Au", "Au", "Au", "Au", "Au", "Au", "Au", "Au", "Au", "Au", "Au", "Au", "Au", "Au", "Au", "Au", "Au", "Au", "Au", "Au", "Au", "Au", "Au", "Au", "Au", "Au", "Au", "Au", "Au", "Au", "Au", "Au", "Au", "Au", "Au", "Au", "Au", "Au", "Au", "Au", "Au", "Au", "Au", "Au", "Au", "Au", "Au", "Au", "Au", "Au", "Au"], "positions_A": [[-13.653, -0.482, 19.048], [-13.651, 1.383, 20.588], [-13.644, 1.386, 17.354], [-15.265, 2.32, 19.055], [-15.271, 4.186, 20.593], [-15.263, 4.188, 17.362], [-16.888, 5.121, 19.058], [-16.893, 6.99, 20.589], [-16.89, 6.981, 17.356], [-12.035, 2.32, 19.057], [-12.032, 4.188, 20.592], [-12.036, 4.192, 17.361], [-13.653, 5.122, 19.063], [-13.654, 6.992, 20.593], [-13.655, 6.987, 17.362], [-15.274, 7.92, 19.057], [-15.273, 9.788, 20.588], [-15.269, 9.779, 17.354], [-10.421, 5.127, 19.054], [-10.416, 6.994, 20.588], [-10.423, 6.998, 17.353], [-12.036, 7.925, 19.057], [-12.035, 9.791, 20.591], [-12.035, 9.791, 17.359], [-13.654, 10.72, 19.056], [-13.652, 12.587, 20.591], [-13.651, 12.586, 17.358], [-7.192, 5.123, 19.049], [-7.188, 6.989, 20.584], [-7.188, 6.988, 17.344], [-8.801, 7.925, 19.048], [-8.801, 9.787, 20.588], [-8.796, 9.794, 17.352], [-10.417, 10.723, 19.056], [-10.422, 12.589, 20.591], [-10.419, 12.588, 17.359], [-12.039, 13.524, 19.056], [-12.037, 15.391, 20.588], [-12.043, 15.391, 17.352], [-2.416, 8.419, 14.244], [-4.42, 6.324, 14.263], [-1.604, 5.596, 14.244], [-6.423, 4.205, 14.261], [-3.613, 3.508, 14.246], [-0.795, 2.784, 14.247], [-8.457, 2.095, 14.241], [-5.649, 1.396, 14.242], [-2.835, 0.708, 14.249], [0.014, 0.007, 14.242], [-7.682, -0.716, 14.245], [-4.862, -1.407, 14.266], [-2.021, -2.076, 14.266], [-6.864, -3.528, 14.265], [-4.022, -4.198, 14.274], [-6.027, -6.317, 14.263], [-10.103, 1.633, 11.843], [-4.041, 7.933, 11.843], [-9.295, -1.167, 11.843], [-6.062, 5.833, 11.843], [-3.233, 5.133, 11.843], [-8.487, -3.966, 11.843], [-8.082, 3.733, 11.843], [-5.254, 3.033, 11.843], [-2.425, 2.333, 11.843], [-7.678, -6.766, 11.843], [-7.274, 0.933, 11.843], [-4.445, 0.233, 11.843], [-1.616, -0.467, 11.843], [-6.466, -1.867, 11.843], [-3.637, -2.566, 11.843], [-5.658, -4.666, 11.843], [-9.699, 3.266, 9.441], [-3.637, 9.566, 9.441], [-8.891, 0.467, 9.441], [-5.658, 7.466, 9.441], [-2.829, 6.766, 9.441], [-8.082, -2.333, 9.441], [-7.678, 5.366, 9.441], [-4.85, 4.666, 9.441], [-2.021, 3.966, 9.441], [-7.274, -5.133, 9.441], [-6.87, 2.566, 9.441], [-4.041, 1.867, 9.441], [-1.212, 1.167, 9.441], [-6.062, -0.233, 9.441], [-3.233, -0.933, 9.441], [-5.254, -3.033, 9.441], [-6.062, -6.3, 7.0], [0.0, 0.0, 7.0], [-8.487, 2.1, 7.0], [-2.021, -2.1, 7.0], [-2.425, 8.4, 7.0], [-7.678, -0.7, 7.0], [-4.041, -4.2, 7.0], [-4.445, 6.3, 7.0], [-1.616, 5.6, 7.0], [-6.87, -3.5, 7.0], [-6.466, 4.2, 7.0], [-3.637, 3.5, 7.0], [-8.891, -5.6, 7.0], [-5.658, 1.4, 7.0], [-2.829, 0.7, 7.0], [-4.85, -1.4, 7.0]]}, "structure_after_dft": {"cell_A": [[-3.233, 11.199, 0.0], [-8.082, -8.4, 0.0], [0.0, 0.0, 27.593]], "symbols": ["W", "S", "Se", "W", "S", "Se", "W", "S", "Se", "W", "S", "Se", "W", "S", "Se", "W", "S", "Se", "W", "S", "Se", "W", "S", "Se", "W", "S", "Se", "W", "S", "Se", "W", "S", "Se", "W", "S", "Se", "W", "S", "Se", "Au", "Au", "Au", "Au", "Au", "Au", "Au", "Au", "Au", "Au", "Au", "Au", "Au", "Au", "Au", "Au", "Au", "Au", "Au", "Au", "Au", "Au", "Au", "Au", "Au", "Au", "Au", "Au", "Au", "Au", "Au", "Au", "Au", "Au", "Au", "Au", "Au", "Au", "Au", "Au", "Au", "Au", "Au", "Au", "Au", "Au", "Au", "Au", "Au", "Au", "Au", "Au", "Au", "Au", "Au", "Au", "Au", "Au", "Au", "Au", "Au", "Au", "Au", "Au"], "positions_A": [[-13.646, -0.478, 18.911], [-13.645, 1.388, 20.444], [-13.64, 1.388, 17.212], [-15.258, 2.326, 18.915], [-15.265, 4.191, 20.449], [-15.258, 4.193, 17.216], [-16.882, 5.126, 18.917], [-16.886, 6.993, 20.446], [-16.887, 6.988, 17.213], [-12.03, 2.324, 18.916], [-12.029, 4.192, 20.448], [-12.033, 4.197, 17.216], [-13.647, 5.126, 18.921], [-13.647, 6.995, 20.449], [-13.65, 6.99, 17.216], [-15.267, 7.922, 18.916], [-15.264, 9.79, 20.445], [-15.266, 9.78, 17.212], [-10.417, 5.131, 18.915], [-10.412, 6.998, 20.445], [-10.416, 7.002, 17.212], [-12.03, 7.929, 18.917], [-12.028, 9.796, 20.446], [-12.027, 9.793, 17.214], [-13.647, 10.723, 18.914], [-13.647, 12.59, 20.446], [-13.649, 12.59, 17.214], [-7.186, 5.127, 18.911], [-7.182, 6.993, 20.441], [-7.183, 6.992, 17.208], [-8.796, 7.93, 18.91], [-8.795, 9.794, 20.444], [-8.786, 9.798, 17.211], [-10.411, 10.729, 18.914], [-10.417, 12.594, 20.446], [-10.413, 12.596, 17.214], [-12.034, 13.527, 18.914], [-12.034, 15.394, 20.444], [-12.041, 15.4, 17.212], [-2.433, 8.424, 14.206], [-4.442, 6.324, 14.23], [-1.634, 5.6, 14.213], [-6.435, 4.193, 14.228], [-3.63, 3.5, 14.218], [-0.809, 2.794, 14.219], [-8.467, 2.092, 14.204], [-5.656, 1.383, 14.212], [-2.836, 0.709, 14.22], [0.01, 0.018, 14.211], [-7.701, -0.718, 14.208], [-4.874, -1.41, 14.234], [-2.031, -2.068, 14.232], [-6.887, -3.524, 14.232], [-4.036, -4.199, 14.247], [-6.036, -6.313, 14.229], [-10.103, 1.633, 11.877], [-4.041, 7.933, 11.877], [-9.295, -1.167, 11.877], [-6.062, 5.833, 11.877], [-3.233, 5.133, 11.877], [-8.487, -3.966, 11.877], [-8.082, 3.733, 11.877], [-5.254, 3.033, 11.877], [-2.425, 2.333, 11.877], [-7.678, -6.766, 11.877], [-7.274, 0.933, 11.877], [-4.445, 0.233, 11.877], [-1.616, -0.467, 11.877], [-6.466, -1.867, 11.877], [-3.637, -2.566, 11.877], [-5.658, -4.666, 11.877], [-9.699, 3.266, 9.567], [-3.637, 9.566, 9.567], [-8.891, 0.467, 9.567], [-5.658, 7.466, 9.567], [-2.829, 6.766, 9.567], [-8.082, -2.333, 9.567], [-7.678, 5.366, 9.567], [-4.85, 4.666, 9.567], [-2.021, 3.966, 9.567], [-7.274, -5.133, 9.567], [-6.87, 2.566, 9.567], [-4.041, 1.867, 9.567], [-1.212, 1.167, 9.567], [-6.062, -0.233, 9.567], [-3.233, -0.933, 9.567], [-5.254, -3.033, 9.567], [-6.062, -6.3, 7.211], [0.0, 0.0, 7.211], [-8.487, 2.1, 7.211], [-2.021, -2.1, 7.211], [-2.425, 8.4, 7.211], [-7.678, -0.7, 7.211], [-4.041, -4.2, 7.211], [-4.445, 6.3, 7.211], [-1.616, 5.6, 7.211], [-6.87, -3.5, 7.211], [-6.466, 4.2, 7.211], [-3.637, 3.5, 7.211], [-8.891, -5.6, 7.211], [-5.658, 1.4, 7.211], [-2.829, 0.7, 7.211], [-4.85, -1.4, 7.211]]}}, {"contact_thickness": "5 planes", "contact_strains": [0.0052, 0.0052], "area_A2": 117.67, "weight": 0.5, "values": {"electron_barrier_eV": 1.105, "hole_barrier_eV": 0.825, "work_function_of_slab_underside_eV": 5.228, "vacuum_level_change_on_adding_sheet_eV": -0.103, "rigid_work_of_separation_J_per_m2": 0.634, "spacing_between_outer_planes_A": 2.946}, "largest_force_eV_per_A": 0.014, "structure_from_learned_potential": {"cell_A": [[-3.233, 11.199, 0.0], [-8.082, -8.4, 0.0], [0.0, 0.0, 30.006]], "symbols": ["W", "S", "Se", "W", "S", "Se", "W", "S", "Se", "W", "S", "Se", "W", "S", "Se", "W", "S", "Se", "W", "S", "Se", "W", "S", "Se", "W", "S", "Se", "W", "S", "Se", "W", "S", "Se", "W", "S", "Se", "W", "S", "Se", "Au", "Au", "Au", "Au", "Au", "Au", "Au", "Au", "Au", "Au", "Au", "Au", "Au", "Au", "Au", "Au", "Au", "Au", "Au", "Au", "Au", "Au", "Au", "Au", "Au", "Au", "Au", "Au", "Au", "Au", "Au", "Au", "Au", "Au", "Au", "Au", "Au", "Au", "Au", "Au", "Au", "Au", "Au", "Au", "Au", "Au", "Au", "Au", "Au", "Au", "Au", "Au", "Au", "Au", "Au", "Au", "Au", "Au", "Au", "Au", "Au", "Au", "Au", "Au", "Au", "Au", "Au", "Au", "Au", "Au", "Au", "Au", "Au", "Au", "Au", "Au", "Au", "Au", "Au", "Au"], "positions_A": [[-13.656, -0.481, 21.46], [-13.654, 1.383, 23.001], [-13.647, 1.387, 19.766], [-15.268, 2.32, 21.468], [-15.274, 4.186, 23.006], [-15.266, 4.188, 19.774], [-16.891, 5.122, 21.471], [-16.896, 6.991, 23.002], [-16.893, 6.981, 19.768], [-12.038, 2.321, 21.469], [-12.035, 4.188, 23.005], [-12.039, 4.192, 19.774], [-13.656, 5.123, 21.476], [-13.657, 6.993, 23.006], [-13.657, 6.987, 19.774], [-15.276, 7.92, 21.469], [-15.276, 9.789, 23.001], [-15.271, 9.78, 19.766], [-10.424, 5.127, 21.467], [-10.419, 6.994, 23.0], [-10.426, 6.998, 19.765], [-12.039, 7.926, 21.47], [-12.038, 9.792, 23.004], [-12.038, 9.791, 19.771], [-13.657, 10.72, 21.469], [-13.655, 12.587, 23.003], [-13.654, 12.586, 19.77], [-7.194, 5.124, 21.461], [-7.191, 6.99, 22.996], [-7.19, 6.988, 19.756], [-8.804, 7.925, 21.46], [-8.804, 9.787, 23.0], [-8.798, 9.795, 19.764], [-10.42, 10.723, 21.468], [-10.426, 12.589, 23.004], [-10.422, 12.589, 19.771], [-12.042, 13.524, 21.468], [-12.04, 15.392, 23.0], [-12.046, 15.391, 19.765], [-2.416, 8.42, 16.65], [-4.42, 6.326, 16.669], [-1.604, 5.596, 16.65], [-6.421, 4.205, 16.667], [-3.612, 3.509, 16.652], [-0.794, 2.783, 16.654], [-8.456, 2.095, 16.648], [-5.649, 1.395, 16.648], [-2.836, 0.708, 16.655], [0.014, 0.007, 16.648], [-7.683, -0.718, 16.651], [-4.864, -1.408, 16.672], [-2.023, -2.074, 16.672], [-6.864, -3.53, 16.671], [-4.022, -4.198, 16.68], [-6.025, -6.318, 16.669], [-10.103, 1.633, 14.244], [-4.041, 7.933, 14.244], [-9.295, -1.167, 14.244], [-6.062, 5.833, 14.244], [-3.233, 5.133, 14.244], [-8.487, -3.966, 14.244], [-8.082, 3.733, 14.244], [-5.254, 3.033, 14.244], [-2.425, 2.333, 14.244], [-7.678, -6.766, 14.244], [-7.274, 0.933, 14.244], [-4.445, 0.233, 14.244], [-1.616, -0.467, 14.244], [-6.466, -1.867, 14.244], [-3.637, -2.566, 14.244], [-5.658, -4.666, 14.244], [-9.699, 3.266, 11.847], [-3.637, 9.566, 11.847], [-8.891, 0.467, 11.847], [-5.658, 7.466, 11.847], [-2.829, 6.766, 11.847], [-8.082, -2.333, 11.847], [-7.678, 5.366, 11.847], [-4.85, 4.666, 11.847], [-2.021, 3.966, 11.847], [-7.274, -5.133, 11.847], [-6.87, 2.566, 11.847], [-4.041, 1.867, 11.847], [-1.212, 1.167, 11.847], [-6.062, -0.233, 11.847], [-3.233, -0.933, 11.847], [-5.254, -3.033, 11.847], [-6.062, -6.3, 9.445], [0.0, 0.0, 9.445], [-8.487, 2.1, 9.445], [-2.021, -2.1, 9.445], [-2.425, 8.4, 9.445], [-7.678, -0.7, 9.445], [-4.041, -4.2, 9.445], [-4.445, 6.3, 9.445], [-1.616, 5.6, 9.445], [-6.87, -3.5, 9.445], [-6.466, 4.2, 9.445], [-3.637, 3.5, 9.445], [-8.891, -5.6, 9.445], [-5.658, 1.4, 9.445], [-2.829, 0.7, 9.445], [-4.85, -1.4, 9.445], [-5.658, -4.666, 7.0], [-7.678, -6.766, 7.0], [-8.082, 3.733, 7.0], [-1.616, -0.467, 7.0], [-10.103, 1.633, 7.0], [-7.274, 0.933, 7.0], [-3.637, -2.566, 7.0], [-4.041, 7.933, 7.0], [-9.295, -1.167, 7.0], [-6.466, -1.867, 7.0], [-6.062, 5.833, 7.0], [-3.233, 5.133, 7.0], [-8.487, -3.966, 7.0], [-5.254, 3.033, 7.0], [-2.425, 2.333, 7.0], [-4.445, 0.233, 7.0]]}, "structure_after_dft": {"cell_A": [[-3.233, 11.199, 0.0], [-8.082, -8.4, 0.0], [0.0, 0.0, 30.006]], "symbols": ["W", "S", "Se", "W", "S", "Se", "W", "S", "Se", "W", "S", "Se", "W", "S", "Se", "W", "S", "Se", "W", "S", "Se", "W", "S", "Se", "W", "S", "Se", "W", "S", "Se", "W", "S", "Se", "W", "S", "Se", "W", "S", "Se", "Au", "Au", "Au", "Au", "Au", "Au", "Au", "Au", "Au", "Au", "Au", "Au", "Au", "Au", "Au", "Au", "Au", "Au", "Au", "Au", "Au", "Au", "Au", "Au", "Au", "Au", "Au", "Au", "Au", "Au", "Au", "Au", "Au", "Au", "Au", "Au", "Au", "Au", "Au", "Au", "Au", "Au", "Au", "Au", "Au", "Au", "Au", "Au", "Au", "Au", "Au", "Au", "Au", "Au", "Au", "Au", "Au", "Au", "Au", "Au", "Au", "Au", "Au", "Au", "Au", "Au", "Au", "Au", "Au", "Au", "Au", "Au", "Au", "Au", "Au", "Au", "Au", "Au", "Au", "Au"], "positions_A": [[-13.648, -0.477, 21.28], [-13.648, 1.39, 22.813], [-13.643, 1.388, 19.581], [-15.261, 2.328, 21.283], [-15.267, 4.193, 22.816], [-15.26, 4.194, 19.583], [-16.884, 5.128, 21.284], [-16.888, 6.994, 22.814], [-16.89, 6.99, 19.581], [-12.032, 2.326, 21.283], [-12.032, 4.192, 22.816], [-12.035, 4.198, 19.583], [-13.649, 5.128, 21.287], [-13.649, 6.996, 22.817], [-13.652, 6.992, 19.583], [-15.268, 7.923, 21.284], [-15.266, 9.791, 22.813], [-15.269, 9.781, 19.581], [-10.42, 5.131, 21.283], [-10.415, 6.998, 22.814], [-10.418, 7.004, 19.581], [-12.033, 7.93, 21.284], [-12.03, 9.797, 22.814], [-12.03, 9.794, 19.582], [-13.649, 10.724, 21.282], [-13.649, 12.591, 22.814], [-13.652, 12.591, 19.582], [-7.189, 5.128, 21.28], [-7.185, 6.994, 22.811], [-7.186, 6.993, 19.579], [-8.798, 7.931, 21.279], [-8.798, 9.796, 22.812], [-8.789, 9.798, 19.58], [-10.414, 10.73, 21.281], [-10.42, 12.595, 22.814], [-10.415, 12.597, 19.582], [-12.036, 13.528, 21.281], [-12.037, 15.394, 22.813], [-12.043, 15.401, 19.58], [-2.433, 8.424, 16.62], [-4.443, 6.323, 16.643], [-1.637, 5.601, 16.628], [-6.435, 4.19, 16.641], [-3.631, 3.498, 16.634], [-0.809, 2.796, 16.635], [-8.466, 2.091, 16.618], [-5.655, 1.38, 16.627], [-2.833, 0.708, 16.636], [0.013, 0.019, 16.626], [-7.702, -0.718, 16.622], [-4.873, -1.41, 16.647], [-2.029, -2.068, 16.645], [-6.889, -3.522, 16.645], [-4.037, -4.2, 16.659], [-6.036, -6.312, 16.642], [-10.103, 1.633, 14.259], [-4.041, 7.933, 14.259], [-9.295, -1.167, 14.259], [-6.062, 5.833, 14.259], [-3.233, 5.133, 14.259], [-8.487, -3.966, 14.259], [-8.082, 3.733, 14.259], [-5.254, 3.033, 14.259], [-2.425, 2.333, 14.259], [-7.678, -6.766, 14.259], [-7.274, 0.933, 14.259], [-4.445, 0.233, 14.259], [-1.616, -0.467, 14.259], [-6.466, -1.867, 14.259], [-3.637, -2.566, 14.259], [-5.658, -4.666, 14.259], [-9.699, 3.266, 11.934], [-3.637, 9.566, 11.934], [-8.891, 0.467, 11.934], [-5.658, 7.466, 11.934], [-2.829, 6.766, 11.934], [-8.082, -2.333, 11.934], [-7.678, 5.366, 11.934], [-4.85, 4.666, 11.934], [-2.021, 3.966, 11.934], [-7.274, -5.133, 11.934], [-6.87, 2.566, 11.934], [-4.041, 1.867, 11.934], [-1.212, 1.167, 11.934], [-6.062, -0.233, 11.934], [-3.233, -0.933, 11.934], [-5.254, -3.033, 11.934], [-6.062, -6.3, 9.604], [0.0, 0.0, 9.604], [-8.487, 2.1, 9.604], [-2.021, -2.1, 9.604], [-2.425, 8.4, 9.604], [-7.678, -0.7, 9.604], [-4.041, -4.2, 9.604], [-4.445, 6.3, 9.604], [-1.616, 5.6, 9.604], [-6.87, -3.5, 9.604], [-6.466, 4.2, 9.604], [-3.637, 3.5, 9.604], [-8.891, -5.6, 9.604], [-5.658, 1.4, 9.604], [-2.829, 0.7, 9.604], [-4.85, -1.4, 9.604], [-5.658, -4.666, 7.22], [-7.678, -6.766, 7.22], [-8.082, 3.733, 7.22], [-1.616, -0.467, 7.22], [-10.103, 1.633, 7.22], [-7.274, 0.933, 7.22], [-3.637, -2.566, 7.22], [-4.041, 7.933, 7.22], [-9.295, -1.167, 7.22], [-6.466, -1.867, 7.22], [-6.062, 5.833, 7.22], [-3.233, 5.133, 7.22], [-8.487, -3.966, 7.22], [-5.254, 3.033, 7.22], [-2.425, 2.333, 7.22], [-4.445, 0.233, 7.22]]}}], "notes_on_the_results": {"notes": ["the sheet is polar, so its ionisation energy and affinity are those of the side that faces the contact; on the free sheet's far side the vacuum level differs from that side's by +0.71 eV, in r²SCAN"]}, "run_times": ["starting structure from the learned potential PET-MAD, 2 runs (103 to 119 atoms): 32 to 35 s each on 16 vCPUs (AMD EPYC).", "r²SCAN+rVV10 relaxation in our DFT code, 2 runs (103 to 119 atoms): 394 to 900 s each on 60 vCPUs (AMD EPYC).", "r²SCAN+rVV10 single point in our DFT code, 2 runs (103 to 119 atoms): 270 to 315 s each on 60 vCPUs (AMD EPYC, Intel Xeon).", "r²SCAN+rVV10 single points on the whole and its two parts in our DFT code, 2 runs (103 to 119 atoms): 157 to 224 s each on 60 vCPUs (AMD EPYC)."]}